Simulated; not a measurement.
{"formula": "Yb(H2PO2)3", "space_group": "C2/m", "property": "refractive index and optical absorption", "method": {"name": "r²SCAN+rVV10 by independent particles, moved to HSE06's gap, without excitons, local fields, phonons or spin–orbit coupling", "program": "dft", "known_error": "We have no test on compounds of ytterbium, and in our tests on 54 other crystals with direct gaps over 1.2 eV, it missed the refractive index measured below the gap by 3% on average."}, "notes": ["Spin–orbit coupling, which is left out, splits a partly filled f shell, and may change the gap and this spectrum markedly.", "The onsets share the error of HSE06's gap. We have no test on such magnets, and in our tests on 44 magnetic insulators of 3d metals HSE06 missed the measured gap by 0.7 eV on average.", "Coordinates of k are in the reciprocal axes of the conventional cell.", "The remaining notes are on the crystal's structure and ground state.", "r²SCAN binds trivalent Yb too weakly, by about 0.6 eV for each Yb atom beyond its usual error, and divalent YbCl₂ by 0.4, in our tests against measurement. It also puts Yb's filled 4f levels too high, which narrows the gap of a compound of divalent Yb or closes it.", "Beside the open 4f shell of trivalent Ce, Eu or Yb, the gap in r²SCAN+rVV10 usually opens at the 4f levels, and was 4 to 8 times too narrow in our tests on five oxides.", "With spin–orbit coupling a gap in r²SCAN+rVV10 is usually too narrow, so it needn't be nearer the real one than the gap without.", "r²SCAN+rVV10 can choose the wrong magnetic order, or give one to a crystal that really has none."], "caution": "Some of these results are doubtful; see the notes after them.", "values": {"refractive_index_at_long_wavelengths": 1.54, "electronic_permittivity": 2.38, "refractive_index_at_589_nm": 1.55, "refractive_index_at_589_nm_by_polarisation": {"at 10° from a": 1.53, "nearly perpendicular to the ab plane": 1.56, "along b": 1.57}, "birefringence_at_long_wavelengths": 0.03, "birefringence_at_589_nm": 0.031, "abbe_number": 81, "onset_of_direct_absorption_at_1_per_μm_eV": 4.98, "onset_above_band_gap_eV": 0.17, "onset_of_direct_absorption_at_10_per_μm_eV": 10.25, "direct_absorption_at_589_nm_per_μm": 0, "efficiency_of_an_ideal_solar_cell_0.5_μm_thick_by_direct_absorption_percent": 0.0}, "structure": {"cell": {"a": 13.628, "b": 5.692, "c": 11.807, "beta": 121.99}, "sites": [["Yb", "2a", 0, 0, 0], ["Yb", "2c", 0, 0, 0.5], ["H", "4i", 0.2021, 0, 0.3856], ["H", "4i", 0.2839, 0, 0.2639], ["H", "4i", 0.3297, 0, 0.648], ["H", "4i", 0.4771, 0, 0.2222], ["H", "8j", 0.237, 0.1954, 0.8724], ["P", "4i", 0.1672, 0, 0.8545], ["P", "4i", 0.3098, 0, 0.3963], ["P", "4i", 0.4212, 0, 0.7821], ["O", "4i", 0.0622, 0, 0.7139], ["O", "4i", 0.1434, 0, 0.9662], ["O", "8j", 0.0847, 0.2745, 0.154], ["O", "8j", 0.1281, 0.2735, 0.5369]], "relaxed_in": "r²SCAN+rVV10", "starting_structure": "a measured one from the Crystallography Open Database"}, "ground_state": {"method": "r²SCAN+rVV10", "program": "dft", "energy_above_hull_meV_per_atom": 62, "magnetic_order": "ferromagnetic", "kind_of_order_is_decided_in_this_method": false}, "notes_on_the_results": {"notes": ["The shift to HSE06's gap, of 3.81 eV, is probably set by d or f levels. It would then be false for the other transitions, and this spectrum far from the real one.", "Every transition is moved up by 3.81 eV, which makes the least direct gap 4.82 eV, as in HSE06. That is also its band gap, to within 0.02 eV.", "The transition across r²SCAN+rVV10's least direct gap, at the zone-boundary point k = (1, 0, 0), is forbidden or nearly so: its Kane energy 2|p|²/m is under 0.01 eV. No transition at that point up to 3.0 eV higher has a mean Kane energy of 1 eV.", "Some polarisation reaches 1 per μm at 4.85 eV, and each has done so by 4.98 eV. But they don't all reach it at once until 5.55 eV.", "Up to 12 eV, the mean ε₂, smoothed, has a peak of 0.26 at 5.9 eV.", "The shift exceeds the gap that it corrects, so the strength of the absorption near the edge is uncertain. Where that absorption is strong, the index is uncertain too, even at long wavelengths. In a magnet one shift for all transitions is crude, and those within an ion's own shell, which colour many such crystals, are missing. Local fields would lower the index and the absorption most for light polarised perpendicular to its layers. In our tests on four layered semiconductors, that index less the one within the layers was 0.2 to 0.6 too high, so a large birefringence may be half the real one, and a small one many times too small or of the wrong sign. r²SCAN+rVV10 misplaces the f levels of Yb, so the transitions from or to them are unreliable.", "The remaining notes are on the crystal's structure and ground state.", "Its volume ends 5% smaller than in the measured structure from which it began. The calculation leaves out thermal and zero-point expansion.", "The magnetic order is undecided, since the lowest states are too close to rank with confidence."]}, "run_times": {"this_property": ["HSE06 single point with band energies (32 atoms, 24 k-points, bands at 3 k-points, spin-polarised): 8.2 min on 16 vCPUs (AMD EPYC).", "r²SCAN+rVV10 single point with independent-particle optics, 2 runs (32 atoms, 192 k-points, spin-polarised): 2.7 min (1 k-point for the optics, 50 empty bands) and 13 min (98 empty bands) on 16 vCPUs (AMD EPYC).", "Together these used 6.3 vCPU-hours."]}}